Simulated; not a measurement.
{"material": "amorphous SiO₂/largely crystalline HfO₂ with an oxide layer of 50% B and 50% Dy", "family": "dipole layers between amorphous silica and largely crystalline hafnia", "design": {"dopant": "B", "codopant": "Dy", "share": 50}, "added_cations_1e14_per_cm2": {"B": 3.63, "Dy": 3.63}, "method": "Learned potentials made this structure. NEP89 quenched the two films, and PET-MAD relaxed them, and then, with every mass set to 25 u, melted the middle of the stack at 5000 K, held it at 3200 K for 4.5 ps, cooled it to 1400 K in 9 ps and then to 100 K, and relaxed it. r²SCAN in our DFT code at 500 eV (PAW, Γ point, dipole correction) then relaxed it for up to 12 steps, towards 0.12 eV/Å. Atoms tagged 0 stayed where the potentials put them, and those tagged 2 moved as one body. The undoped stacks' and crystalline oxides' values were calculated beforehand in our DFT code, with the same PAW files. A threshold shift is the vacuum step of a blank, which is the same stack with a layer of HfO₂, less this stack's. The learned potential is poor for open 4f shells, so it melted Y in place of Dy, and only the DFT relaxation tells the two apart. There Dy is trivalent, with its 4f electrons held in the core, so their levels are left out of the gap.", "check_against_measurements": "This method missed its check: for six elements, differences between mean shifts were 0.32 V off, where 0.25 was allowed and predicting no change gives 0.44. That supports a large change's direction, and not its size. The other quantities are unchecked. No measured shift was compared for B. Measured with Dy alone, in other stacks: about −0.25 V from a 1 nm cap, of which an unknown share reached the interface (Van Elshocht et al., Journal of Vacuum Science and Technology B 27, 209, 2009).", "limits": "There is no silicon channel, gate metal or fixed charge, and the layer was put at the interface by hand. The potentials have no explicit long-range electrostatics. PET-MAD's energies favour large dipoles more than r²SCAN's do, so it probably exaggerates differences between layers. The slab's free faces can set its gap. The melt's height is fixed by an assumed volume for each oxide, which the added thickness mostly repeats.", "note": "This is one small glass. Its step scatters from glass to glass by 0.6 to 1.2 V, depending on the layer, so only the mean of many is a prediction. A state's shares are as our DFT code divides it among the atoms, and another division would give other shares.", "caution": "Some of these results are doubtful; see the notes after them.", "zero_of_the_shifts": "The blank only adds HfO₂ to HfO₂, which should shift nothing, yet its vacuum step lies 0.26 ± 0.05 V from that of the stack with no layer, for an unknown cause. So the zero of these shifts is unsure by about that much, and those from the blank were mostly more negative than the measured ones.", "threshold_shift_of_all_cells_V": {"mean": -0.361, "standard_error": 0.077, "cells": 128, "mean_from_the_stack_with_no_layer": -0.097}, "r2SCAN": {"vacuum_step_hafnia_less_silica_eV": -1.013, "slab_gap_eV": 4.162, "highest_filled_state_shares": {"O": 0.95, "Si": 0.0, "Hf": 0.05, "Dy": 0.0, "B": 0.0}, "lowest_empty_state_shares": {"O": 0.39, "Si": 0.0, "Hf": 0.61, "Dy": 0.0, "B": 0.0}, "threshold_shift_V": -0.647, "largest_force_left_eV_per_angstrom": 0.113, "dopants": {"B": {"effective_coordination_number": 2.97, "oxygen_bond_angstrom": 1.363, "share_of_its_oxygens_on_Si": 0.0, "share_of_its_oxygens_on_Hf": 0.92}, "Dy": {"effective_coordination_number": 5.3, "oxygen_bond_angstrom": 2.274, "share_of_its_oxygens_on_Si": 0.45, "share_of_its_oxygens_on_Hf": 0.65}}, "Si_O_Si_bridges": 43, "oxygens_on_one_Si": 10, "O_O_bonds": 0}, "structure_from_the_learned_potentials": {"cell_angstrom": [10.5, 10.5, 29.0], "elements": "O O O O O O Si O O O O Si O Si O O O O O O Si Si O O O Si O O Si Si O O Si O O O Si Si O O O Si O Si O Si O O O O O Si Si Si O O Si Si O Si O Si O Si O O O Si O O O Si O Hf Hf O O Hf O Hf Hf O O Hf O O Hf O O O O O Hf Hf Hf O O O O O O Hf O Hf O O O Hf O Hf O Hf Hf Hf O O Hf O O O O O O Hf O O O O O O O O Hf O O O Hf Hf O O Hf Hf O O O O O O O Dy Dy O O B O O B O B B Dy O Dy O", "tags": "01110010100100101010101110010100001011001011010001100111001001001101110112221122112222222111111122212222122211122111112121111222112112212122211111111111111111111111", "positions_angstrom": [[5.513, 0.102, 5.588], [9.393, 0.673, 9.789], [10.462, 6.358, 12.104], [6.112, 7.166, 10.501], [1.048, 9.253, 6.352], [4.401, 6.578, 8.476], [4.32, 3.6, 9.702], [0.268, 1.223, 5.547], [6.222, 3.71, 12.318], [9.171, 1.807, 7.533], [7.974, 6.078, 5.419], [6.026, 2.256, 11.659], [6.774, 4.021, 6.397], [9.333, 6.546, 8.161], [8.255, 10.368, 12.157], [2.059, 8.61, 8.665], [9.826, 8.753, 11.174], [5.366, 3.629, 8.479], [9.315, 6.622, 9.758], [2.837, 3.448, 9.039], [5.076, 7.728, 9.41], [8.251, 4.642, 6.198], [4.367, 4.773, 10.862], [8.016, 6.899, 12.097], [4.007, 3.941, 13.528], [6.03, 10.327, 8.602], [4.247, 4.987, 6.434], [6.701, 10.453, 10.054], [10.263, 1.562, 8.686], [2.48, 8.885, 10.183], [8.074, 7.434, 7.606], [4.642, 2.486, 6.18], [9.298, 1.867, 5.913], [9.106, 3.44, 5.476], [0.075, 0.675, 12.701], [2.879, 0.58, 6.087], [8.056, 0.613, 10.687], [1.441, 6.178, 11.439], [4.71, 0.629, 8.062], [7.489, 8.835, 5.492], [7.51, 2.087, 11.031], [4.408, 0.924, 6.472], [1.856, 7.697, 11.103], [10.274, 1.568, 14.086], [7.22, 0.104, 7.549], [4.932, 4.681, 12.428], [5.75, 8.758, 8.365], [9.016, 5.047, 7.587], [2.831, 7.26, 6.531], [2.062, 2.949, 11.603], [2.187, 10.343, 10.711], [1.318, 0.357, 6.468], [1.547, 7.996, 7.258], [1.61, 3.531, 10.152], [2.305, 5.781, 12.715], [1.352, 5.14, 10.232], [7.268, 7.373, 6.172], [4.265, 6.544, 6.854], [6.21, 8.508, 13.043], [5.257, 3.793, 6.866], [1.049, 0.831, 8.004], [6.444, 7.25, 12.083], [5.643, 7.14, 6.212], [7.098, 10.354, 5.937], [4.757, 2.269, 10.577], [4.076, 8.624, 10.299], [0.276, 7.023, 7.54], [9.786, 9.737, 12.503], [5.526, 6.131, 12.897], [0.306, 2.85, 9.488], [8.124, 0.929, 5.275], [9.35, 7.191, 11.264], [2.017, 10.075, 20.01], [0.351, 1.919, 23.294], [0.351, 7.174, 23.292], [5.604, 3.072, 23.716], [4.125, 5.11, 17.647], [1.12, 6.109, 16.954], [9.105, 8.323, 23.717], [9.102, 9.759, 22.189], [0.222, 1.031, 19.728], [8.038, 9.314, 18.239], [2.096, 8.321, 23.719], [7.351, 7.175, 23.298], [7.35, 0.67, 21.708], [3.85, 0.669, 21.706], [2.101, 4.508, 22.196], [5.602, 8.323, 23.725], [9.102, 5.881, 23.666], [5.498, 4.926, 19.865], [1.302, 4.25, 17.824], [3.898, 1.773, 18.117], [8.329, 7.58, 16.781], [2.018, 4.104, 13.933], [7.514, 0.494, 19.434], [2.788, 9.876, 13.63], [7.354, 3.396, 21.901], [3.851, 5.921, 21.711], [0.354, 5.912, 21.713], [9.324, 9.821, 20.043], [0.353, 3.386, 21.904], [3.85, 7.172, 23.297], [5.598, 0.632, 23.663], [2.1, 9.756, 22.187], [2.173, 4.537, 20.044], [0.351, 8.636, 21.894], [2.104, 5.879, 23.667], [5.603, 4.512, 22.192], [7.384, 8.921, 15.482], [3.85, 0.439, 19.484], [7.74, 6.69, 18.418], [5.601, 9.76, 22.193], [9.105, 4.51, 22.195], [6.159, 5.696, 17.916], [6.172, 1.996, 15.327], [10.144, 8.259, 18.383], [7.82, 2.495, 16.382], [5.652, 10.313, 19.989], [2.099, 3.068, 23.724], [6.674, 3.974, 17.094], [3.852, 3.394, 21.906], [0.723, 0.951, 15.241], [7.11, 1.349, 17.78], [3.73, 5.83, 19.542], [1.726, 5.653, 15.156], [9.1, 0.629, 23.661], [3.852, 8.643, 21.908], [0.35, 0.662, 21.709], [8.989, 1.856, 19.708], [4.875, 9.831, 14.939], [7.35, 5.922, 21.713], [6.898, 6.382, 15.909], [5.756, 7.804, 15.02], [9.102, 3.071, 23.721], [5.599, 5.881, 23.665], [5.162, 7.747, 17.021], [7.352, 1.926, 23.29], [1.624, 8.896, 18.106], [7.35, 8.643, 21.906], [2.1, 0.627, 23.66], [3.85, 1.922, 23.292], [1.078, 2.1, 16.792], [1.516, 8.115, 16.311], [2.544, 2.999, 15.614], [9.817, 6.374, 16.362], [0.749, 0.308, 17.877], [1.499, 2.437, 19.204], [2.088, 6.985, 18.636], [10.121, 8.821, 13.751], [4.601, 3.045, 16.517], [6.794, 0.204, 14.144], [8.697, 1.514, 14.558], [9.779, 2.754, 16.813], [9.182, 9.023, 18.905], [3.729, 7.884, 14.45], [3.714, 9.354, 18.122], [3.786, 9.281, 14.333], [0.312, 3.08, 13.807], [1.642, 3.789, 19.052], [4.58, 8.237, 18.122], [1.525, 7.76, 14.093], [5.44, 1.082, 12.592], [3.103, 1.021, 12.147], [4.787, 7.526, 19.259]]}, "structure_after_r2SCAN": {"cell_angstrom": [10.5, 10.5, 29.0], "elements": "O O O O O O Si O O O O Si O Si O O O O O O Si Si O O O Si O O Si Si O O Si O O O Si Si O O O Si O Si O Si O O O O O Si Si Si O O Si Si O Si O Si O Si O O O Si O O O Si O Hf Hf O O Hf O Hf Hf O O Hf O O Hf O O O O O Hf Hf Hf O O O O O O Hf O Hf O O O Hf O Hf O Hf Hf Hf O O Hf O O O O O O Hf O O O O O O O O Hf O O O Hf Hf O O Hf Hf O O O O O O O Dy Dy O O B O O B O B B Dy O Dy O", "tags": "01110010100100101010101110010100001011001011010001100111001001001101110112221122112222222111111122212222122211122111112121111222112112212122211111111111111111111111", "positions_angstrom": [[5.513, 0.102, 5.588], [9.387, 0.682, 9.788], [10.469, 6.383, 12.103], [6.123, 7.147, 10.477], [1.048, 9.253, 6.352], [4.401, 6.578, 8.476], [4.316, 3.612, 9.697], [0.268, 1.223, 5.547], [6.201, 3.715, 12.313], [9.171, 1.807, 7.533], [7.974, 6.078, 5.419], [6.015, 2.266, 11.648], [6.774, 4.021, 6.397], [9.333, 6.546, 8.161], [8.222, 10.372, 12.141], [2.059, 8.61, 8.665], [9.808, 8.765, 11.159], [5.366, 3.629, 8.479], [9.314, 6.618, 9.758], [2.837, 3.448, 9.039], [5.08, 7.725, 9.405], [8.251, 4.642, 6.198], [4.364, 4.786, 10.85], [8.012, 6.91, 12.096], [3.982, 3.96, 13.514], [6.03, 10.327, 8.602], [4.247, 4.987, 6.434], [6.692, 10.464, 10.051], [10.263, 1.562, 8.686], [2.488, 8.898, 10.176], [8.074, 7.434, 7.606], [4.642, 2.486, 6.18], [9.298, 1.867, 5.913], [9.106, 3.44, 5.476], [0.033, 0.695, 12.655], [2.879, 0.58, 6.087], [8.045, 0.628, 10.678], [1.439, 6.197, 11.41], [4.71, 0.629, 8.062], [7.489, 8.835, 5.492], [7.5, 2.103, 11.021], [4.408, 0.924, 6.472], [1.832, 7.727, 11.095], [10.22, 1.603, 14.027], [7.22, 0.104, 7.549], [4.915, 4.691, 12.42], [5.75, 8.758, 8.365], [9.016, 5.047, 7.587], [2.831, 7.26, 6.531], [2.046, 2.969, 11.586], [2.217, 10.367, 10.686], [1.318, 0.357, 6.468], [1.547, 7.996, 7.258], [1.599, 3.549, 10.135], [2.32, 5.791, 12.664], [1.337, 5.162, 10.198], [7.268, 7.373, 6.172], [4.265, 6.544, 6.854], [6.169, 8.529, 12.979], [5.257, 3.793, 6.866], [1.049, 0.831, 8.004], [6.438, 7.254, 12.058], [5.643, 7.14, 6.212], [7.098, 10.354, 5.937], [4.748, 2.283, 10.568], [4.076, 8.603, 10.304], [0.276, 7.023, 7.54], [9.75, 9.754, 12.485], [5.524, 6.137, 12.885], [0.3, 2.862, 9.472], [8.124, 0.929, 5.275], [9.344, 7.202, 11.262], [1.944, 10.106, 19.937], [0.269, 1.946, 23.222], [0.27, 7.201, 23.22], [5.522, 3.099, 23.643], [4.073, 5.137, 17.582], [1.056, 6.161, 16.87], [9.023, 8.35, 23.644], [9.02, 9.786, 22.116], [0.143, 1.046, 19.655], [7.977, 9.298, 18.153], [2.015, 8.348, 23.646], [7.269, 7.202, 23.225], [7.269, 0.697, 21.635], [3.769, 0.696, 21.633], [2.02, 4.535, 22.123], [5.52, 8.35, 23.652], [9.02, 5.908, 23.593], [5.419, 4.938, 19.806], [1.25, 4.299, 17.732], [3.782, 1.818, 18.069], [8.263, 7.582, 16.706], [1.976, 4.119, 13.885], [7.438, 0.475, 19.348], [2.726, 9.886, 13.576], [7.273, 3.423, 21.828], [3.77, 5.948, 21.638], [0.273, 5.939, 21.64], [9.255, 9.819, 19.961], [0.271, 3.414, 21.831], [3.769, 7.199, 23.224], [5.517, 0.659, 23.59], [2.019, 9.784, 22.115], [2.096, 4.575, 19.966], [0.27, 8.663, 21.822], [2.022, 5.906, 23.594], [5.521, 4.539, 22.119], [7.32, 8.912, 15.411], [3.773, 0.467, 19.421], [7.696, 6.68, 18.344], [5.519, 9.787, 22.121], [9.023, 4.537, 22.122], [6.102, 5.697, 17.872], [6.102, 2.013, 15.269], [10.102, 8.276, 18.298], [7.747, 2.512, 16.308], [5.573, 10.342, 19.914], [2.018, 3.096, 23.651], [6.605, 3.969, 17.061], [3.77, 3.422, 21.834], [0.658, 0.99, 15.188], [7.067, 1.324, 17.687], [3.658, 5.864, 19.476], [1.663, 5.678, 15.086], [9.019, 0.656, 23.588], [3.771, 8.67, 21.835], [0.269, 0.689, 21.637], [8.904, 1.843, 19.639], [4.817, 9.839, 14.872], [7.269, 5.949, 21.64], [6.822, 6.376, 15.854], [5.692, 7.795, 14.951], [9.02, 3.098, 23.648], [5.518, 5.908, 23.593], [5.099, 7.796, 16.94], [7.27, 1.953, 23.218], [1.572, 8.937, 18.014], [7.269, 8.67, 21.834], [2.018, 0.654, 23.587], [3.769, 1.949, 23.219], [0.999, 2.142, 16.737], [1.474, 8.153, 16.223], [2.484, 3.012, 15.549], [9.764, 6.413, 16.248], [0.691, 0.342, 17.802], [1.35, 2.503, 19.138], [2.033, 7.026, 18.551], [10.066, 8.842, 13.735], [4.529, 3.066, 16.463], [6.754, 0.202, 14.118], [8.642, 1.534, 14.495], [9.707, 2.804, 16.75], [9.126, 9.022, 18.822], [3.676, 7.892, 14.373], [3.66, 9.389, 18.055], [3.731, 9.29, 14.27], [0.259, 3.114, 13.749], [1.552, 3.842, 18.971], [4.521, 8.272, 18.046], [1.475, 7.768, 14.022], [5.421, 1.085, 12.562], [3.1, 1.043, 12.14], [4.725, 7.541, 19.174]]}, "notes_on_the_results": {"known_limit": "Where our DFT code holds a lanthanide's 4f shell in the core, it uses pslibrary's PAW files with an added f projector. That projector was set by agreement with VASP, so a repeat in VASP isn't wholly independent. "}, "run_times": ["melt and quench of 2 cells with the learned potential PET-MAD, 64 runs (164 atoms): 2,063 to 5,415 s each on 4 vCPUs (AMD EPYC, Intel Xeon).", "r²SCAN relaxation in our DFT code, 128 runs (164 atoms): 121 to 945 s each on 16 vCPUs (AMD EPYC, Intel Xeon).", "HSE06 single point in our DFT code, 4 runs (164 atoms): 488 to 1,310 s each on 16 vCPUs (AMD EPYC, Intel Xeon)."]}